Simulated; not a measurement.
{"formula": "ZnO2", "space_group": "Pa-3", "property": "vacancy", "of": {"defect": "Zn vacancy", "charge": 0}, "method": {"name": "r²SCAN supercell, relaxed in a fixed cell", "program": "dft", "known_error": "In 25 pure metals the vacancy's energy was 0.3 eV from the measured one on average and up to 1.1 eV off, and five vacancies other than O's in compounds with a gap were 0.2 to 1.1 eV too low; no alloy or metallic compound was checked, and of magnetic compounds only two oxides, whose O vacancies were 0.3 and 0.9 eV too high."}, "notes": ["It is in a supercell of 108 atoms that repeats every 10.9 Å.", "In the compound the chemical potential of Zn is at most its element's, and wherever it is lower, the vacancy costs less by as much.", "Only the neutral defect was calculated, though in a crystal with a gap a charged one may cost less.", "The remaining notes are on the crystal's structure and ground state.", "The gap in r²SCAN is typically 20 to 30% too narrow, by our tests."], "caution": "Some of these results are doubtful; see the notes after them.", "structure": {"cell": {"a": 4.873}, "sites": [["Zn", "4a", 0, 0, 0], ["O", "8c", 0.4122, 0.4122, 0.4122]], "relaxed_in": "r²SCAN", "starting_structure": "a calculated one from the Materials Project"}, "values": {"formation_energy_with_its_atom_put_in_its_element_eV": 4.57, "the_same_with_no_atom_moved_eV": 5.21, "element_as": "hcp Zn (space group P6_3/mmc)", "change_of_net_moment_muB": 0.0}, "ground_state": {"method": "r²SCAN", "program": "dft", "energy_above_hull_meV_per_atom": 213, "magnetic_order": "none"}, "notes_on_the_results": {"notes": ["Relaxing moves the nearest atoms: 6 O by 0.11 Å outwards.", "The crystal's gap in r²SCAN is 2.88 eV, and the vacancy leaves 2.0 holes in the valence band or near it. Electrons or holes crowd the band of so small a cell, and an estimate of that, 0.06 eV, has been taken off the energy.", "Many real oxides, nitrides and halides trap a hole on one or two anions beside a cation's vacancy, and a functional without exact exchange tends to spread it. So such a vacancy's empty levels may lie much deeper in the gap, and nothing here shows that it is a shallow acceptor.", "A learned potential (PET-OMat) gave DFT its first guess, and found no other low minimum by pushing the atoms around this vacancy. Two further starting structures for DFT had a new bond between two of the vacancy's anions. Those gave no clearly lower form. Also relaxed: the same site from a starting structure with bonded anions, 1.42 eV higher (its largest move is O's 2.06 Å and its shortest new contact is O–O at 1.22 Å); the same site from a starting structure with bonded anions, 1.55 eV higher (its largest move is O's 0.98 Å and its shortest new contact is O–O at 1.45 Å).", "The remaining notes are on the crystal's structure and ground state.", "Learned potentials relaxed some other structures of this formula and put them higher, and DFT didn't calculate them, so one may still be lower."]}, "run_times": {"this_property": ["The learned potential PET-OMat, relaxations of a supercell with a vacancy (107 atoms, 1 defect position): 1.7 min on 16 vCPUs (AMD EPYC).", "r²SCAN relaxation in a fixed cell, 5 runs (9 k-points): from 27 s (107 atoms, 4 steps) to 4.9 min (107 atoms, spin-polarised, 15 steps) on 16 vCPUs (AMD EPYC), summing to 8.6 min.", "r²SCAN single point, 8 runs (107 atoms): from 18 s (9 k-points) to 67 s (9 k-points, spin-polarised) on 16 vCPUs (AMD EPYC), summing to 6.3 min.", "r²SCAN single point, 2 runs (12 atoms): 4 s (81 k-points) and 18 s (243 k-points) on 4 vCPUs (AMD EPYC).", "Together these used 4.5 vCPU-hours.", "Its runs, timed or not, include those on the perfect crystal, but not any shared ones behind its element's energy."]}}